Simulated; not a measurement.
{"formula": "Ca2Rh5ZnAs2", "space_group": "P4/mbm", "property": "electric field gradients and quadrupole couplings", "method": {"name": "r²SCAN", "program": "dft", "known_error": "In our tests on 74 crystals, 83 quadrupole couplings of various elements lay typically 10% from the measured ones, and within 25% four times in five, though small ones can be far off."}, "notes": ["The gradients are for atoms at rest. Vzz is the tensor's principal value of largest size. A coupling is the size of eQVzz/h, for the isotope's tabulated quadrupole moment Q (Stone, IAEA, INDC(NDS)-0833, 2021). A site's number counts its element's sites in the structure's order."], "caution": "Some of these results are doubtful; see the notes after them.", "structure": {"cell": {"a": 9.752, "c": 3.457}, "sites": [["Ca", "4g", 0.1717, 0.6717, 0], ["Rh", "2c", 0, 0.5, 0.5], ["Rh", "8j", 0.0673, 0.2056, 0.5], ["Zn", "2a", 0, 0, 0], ["As", "4g", 0.3712, 0.8712, 0]], "relaxed_in": "r²SCAN", "starting_structure": "a calculated one from the Alexandria database"}, "values": {"sites": {"Ca": {"Vzz_1e21_V_per_m2": -1.8, "asymmetry": 0.6, "isotope": "43Ca", "quadrupole_coupling_size_MHz": 1.78, "highest_NQR_line_MHz": 0.367}, "Rh1": {"Vzz_1e21_V_per_m2": 1.56, "asymmetry": 0.84}, "Rh2": {"Vzz_1e21_V_per_m2": 4.05, "asymmetry": 0.7}, "Zn": {"Vzz_1e21_V_per_m2": null}, "As": {"Vzz_1e21_V_per_m2": 1.56, "asymmetry": 0.36, "Vzz_axis": "at right angles to c", "isotope": "75As", "quadrupole_coupling_size_MHz": 11.7, "highest_NQR_line_MHz": 5.98}}}, "ground_state": {"method": "r²SCAN", "program": "dft", "energy_above_hull_meV_per_atom": 71, "magnetic_order": "none"}, "notes_on_the_results": {"notes": ["In 10²¹ V/m², Vzz comes out as +0.16 (asymmetry 0.00) at Zn. That isn't given as a value, since it changes much with the k-points.", "By Löwdin's projections, As's p orbital along the axis of Vzz holds 1.18 electrons, and the two across it 1.18 each on average. These counts move charge from anions to cations, so they compare only between sites with like neighbours, and to about 0.03 electron. In our tests an imbalance of under 0.2 electron followed the gradient poorly.", "At Ca, Rh1 and Rh2, a coarser mesh of k-points may change the gradient by up to a quarter, or by 0.04 × 10²¹ V/m² where it is small.", "Where the asymmetry is near 1, Vzz's sign and axis say little."]}, "run_times": {"this_property": ["r²SCAN single point with electric field gradients, 2 runs (20 atoms): 18 s (288 k-points) and 34 s (576 k-points) on 16 vCPUs (Intel Xeon).", "r²SCAN single point (20 atoms, 288 k-points): 29 s on 16 vCPUs (Intel Xeon).", "Together these used 22 vCPU-minutes."]}}